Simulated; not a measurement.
{"formula": "Zr6SiTe2", "space_group": "P-62m", "property": "electric field gradients and quadrupole couplings", "method": {"name": "r²SCAN", "program": "dft", "known_error": "In our tests on 74 crystals, none a known magnet or with a U, 83 quadrupole couplings lay typically 10% from the measured ones, but small ones can be far off, and in four salts with nearly degenerate d orbitals Fe's Mössbauer splittings were mostly 1.6 to 3 times too large."}, "notes": ["The gradients are for atoms at rest. Vzz is the tensor's principal value of largest size. A coupling is the size of eQVzz/h, for the isotope's tabulated quadrupole moment Q (Stone, IAEA, INDC(NDS)-0833, 2021). A site's number counts its element's sites in the structure's order.", "Spin–orbit coupling is left out, which can move the gradients at and beside Te. In our tests it moved some heavy elements' by next to nothing, and Bi's in Bi₂Se₃ by over half.", "The gradients are those of the magnetic state, whose order, uneven filling of the orbitals or slight distortion can give a site a gradient or an asymmetry that the structure's symmetry forbids. Where it makes a site's atoms differ, the largest is given. An NQR line leaves out the hyperfine field of that order, which would split it."], "caution": "Some of these results are doubtful; see the notes after them.", "structure": {"cell": {"a": 7.583, "c": 3.896}, "sites": [["Zr", "3f", 0.4, 0, 0], ["Zr", "3g", 0.7572, 0, 0.5], ["Si", "1a", 0, 0, 0], ["Te", "2d", "1/3", "2/3", 0.5]], "relaxed_in": "r²SCAN", "starting_structure": "a guess, made by putting other elements into another crystal's structure, and relaxing or resizing it with learned potentials"}, "values": {"sites": {"Zr1": {"Vzz_1e21_V_per_m2": -7.5, "asymmetry": 0.73, "Vzz_axis": "at right angles to c (towards a neighbouring Si)", "isotope": "91Zr", "quadrupole_coupling_size_MHz": 31.9, "highest_NQR_line_MHz": 8.83}, "Zr2": {"Vzz_1e21_V_per_m2": -0.95, "asymmetry": 0.62, "Vzz_axis": "at right angles to c", "isotope": "91Zr", "quadrupole_coupling_size_MHz": 4.06, "highest_NQR_line_MHz": 1.14}, "Si": {"Vzz_1e21_V_per_m2": -3.27, "asymmetry": 0.0}, "Te": {"Vzz_1e21_V_per_m2": -1.01, "asymmetry": 0.0}}}, "ground_state": {"method": "r²SCAN", "program": "dft", "energy_above_hull_meV_per_atom": 39, "magnetic_order": "ferromagnetic"}, "notes_on_the_results": {"notes": ["At Si and Te, a coarser mesh of k-points may change the gradient by up to a quarter, or by 0.04 × 10²¹ V/m² where it is small.", "The remaining notes are on the crystal's structure and ground state.", "DFT often gives a metal weak moments that the real one lacks, so this one's may not be real."]}, "run_times": {"this_property": ["r²SCAN single point with electric field gradients, 2 runs (9 atoms, spin-polarised): 55 s (1,296 k-points) and 1.9 min (2,541 k-points) on 16 vCPUs."]}}